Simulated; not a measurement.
{"formula": "Cs2MgPu2S6", "space_group": "C2/m", "property": "refractive index and optical absorption", "method": {"name": "r²SCAN+rVV10 by independent particles, moved to HSE06's gap, without excitons, local fields, phonons or spin–orbit coupling", "program": "dft", "known_error": "We have no test on magnets, and in our tests on 54 other crystals with direct gaps over 1.2 eV, it missed the refractive index measured below the gap by 3% on average."}, "notes": ["Spin–orbit coupling, which is left out, splits a partly filled f shell, and may change the gap and this spectrum markedly.", "The onsets share the error of HSE06's gap. We have no test on such magnets, and in our tests on four magnetic dioxides of actinides HSE06 missed the measured gap by 0.3 eV on average.", "The remaining notes are on the crystal's structure and ground state.", "A partly filled 5f shell has several states in r²SCAN, and a calculation can end in one that is up to 0.1 eV per atom above the lowest, with another gap and another ranking of the magnetic orders.", "r²SCAN puts the filled 5f levels of plutonium too high and the empty ones too low, so the real gap may be much wider than r²SCAN's.", "With spin–orbit coupling a gap in r²SCAN+rVV10 is usually too narrow, so it needn't be nearer the real one than the gap without.", "r²SCAN+rVV10 can choose the wrong magnetic order, or give one to a crystal that really has none."], "caution": "Some of these results are doubtful; see the notes after them.", "values": {"refractive_index_at_long_wavelengths": 2.26, "electronic_permittivity": 5.15, "refractive_index_at_589_nm": 2.62, "refractive_index_at_589_nm_by_polarisation": {"perpendicular to the ab plane": 2.18, "along b": 2.55, "along a": 3.13}, "birefringence_at_long_wavelengths": 0.341, "birefringence_at_589_nm": 0.959, "abbe_number": null, "onset_of_direct_absorption_at_1_per_μm_eV": 1.98, "onset_above_band_gap_eV": 0.19, "onset_of_direct_absorption_at_10_per_μm_eV": 2.07, "direct_absorption_at_589_nm_per_μm": 12, "efficiency_of_an_ideal_solar_cell_0.5_μm_thick_by_direct_absorption_percent": 21.4}, "structure": {"cell": {"a": 6.911, "b": 11.717, "c": 8.417, "beta": 104.81}, "sites": [["Cs", "4g", 0, 0.1661, 0], ["Mg", "2c", 0, 0, 0.5], ["Pu", "4h", 0, 0.3336, 0.5], ["S", "4i", 0.2706, 0, 0.3244], ["S", "8j", 0.2241, 0.1665, 0.6749]], "relaxed_in": "r²SCAN+rVV10", "starting_structure": "a calculated one from the Alexandria database"}, "ground_state": {"method": "r²SCAN+rVV10", "program": "dft", "energy_above_hull_meV_per_atom": 30, "magnetic_order": "ferromagnetic", "kind_of_order_is_decided_in_this_method": false}, "notes_on_the_results": {"notes": ["Every transition is moved up by 1.20 eV, which makes the least direct gap 1.82 eV, as in HSE06. The band gap in HSE06 is 1.79 eV, and without phonons nothing is absorbed between the two.", "The transition across r²SCAN+rVV10's least direct gap, at Γ, is forbidden or nearly so: its Kane energy 2|p|²/m is under 0.01 eV. The first transition at that point whose mean Kane energy is 1 eV or more lies 3.02 eV higher.", "Some polarisation reaches 1 per μm at 1.97 eV, and at 2.35 eV all of them do, a spread of 0.39 eV. The first polarisation lies along b and the last nearly perpendicular to the ab plane, 90° apart.", "Up to 9 eV, the mean ε₂, smoothed by 0.1 eV, has peaks of 2.4 at 2.2 eV, 2.1 at 2.9 eV, 4.9 at 5.1 eV and 3.9 at 6.4 eV.", "Light of 589 nm lies above the direct gap, so the index there is the real part of a complex one, which we haven't tested and which can change fast with the wavelength. The mean index doesn't rise from 656 nm to 486, where it is 2.58 and 2.37, so it has no Abbe number.", "The mean indices, the absorption, its onsets and the efficiency are from n and k averaged over the three principal polarisations, whose permittivities are the eigenvalues of the complex tensor. The electronic permittivity is the mean of those eigenvalues in the static limit, and so needn't be the mean index squared. At 589 nm the three polarisations have indices of 2.18, 2.55 and 3.13, and coefficients 4πk/λ of 0.78, 8.7 and 27 per μm. The onsets that are given for single polarisations are for linear ones, which needn't be these. Where the polarisations differ much, a real film or powder can be far from their mean, depending on its grains' size and orientation.", "Sunlight (AM1.5G) offers 20.0 mA/cm² above the band gap of 1.79 eV, of which a film 500 nm thick on a mirror, with no reflection at its front, absorbs 15.7. With only the radiative loss of a perfect absorber with that gap, a film's efficiency would be 21.4%. That is as uncertain as the absorption near the edge.", "The shift exceeds the gap that it corrects, so the strength of the absorption near the edge is uncertain. Where that absorption is strong, the index is uncertain too, even at long wavelengths. In a magnet one shift for all transitions is crude, and those within an ion's own shell, which colour many such crystals, are missing. With Pu, spin–orbit coupling could lower the edge by anything from almost nothing to about 1.2 eV, and no value from this spectrum is corrected for that. If p, d or f levels of Pu form a band edge, spin–orbit coupling mixes them, which can brighten a weak or forbidden transition, though not one that parity forbids, and can shrink the spread between polarisations. r²SCAN+rVV10 misplaces the f levels of Pu, so the transitions from or to them are unreliable.", "The remaining notes are on the crystal's structure and ground state.", "The ground state's moments on plutonium are the spins alone, without the orbital moments that spin–orbit coupling brings. The real moments on plutonium, and their order, may be quite different, or they may vanish.", "The magnetic order is undecided, since the lowest states are too close to rank with confidence."]}, "run_times": {"this_property": ["HSE06 single point with band energies (11 atoms, 3×3×3 k-mesh, bands at 7 k-points, spin-polarised): 8.8 min on 16 vCPUs (Intel Xeon).", "PBEsol+U single point, 3 runs (11 atoms, 12 k-points, spin-polarised): 28 s to 2.7 min each on 4 vCPUs (Intel Xeon), summing to 4.0 min.", "PBEsol+U search for the lowest filling of the orbitals (11 atoms, 12 k-points, spin-polarised, light settings): 8.3 min on 4 vCPUs (Intel Xeon).", "HSE06 single point with band energies, with its SCF unconverged, 2 runs (11 atoms, 3×3×3 k-mesh, bands at 7 k-points, spin-polarised): 2.2 to 4.0 min each on 16 vCPUs (Intel Xeon).", "r²SCAN+rVV10 single point with independent-particle optics, 2 runs (11 atoms, 144 k-points, spin-polarised): 2.0 min (1 k-point for the optics, 42 empty bands) and 11 min (83 empty bands, k·p interpolation between the k-points) on 16 vCPUs (Intel Xeon).", "Together these used 8.3 vCPU-hours."]}}